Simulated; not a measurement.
{"formula": "Sc5SiTe4", "space_group": "I4/m", "property": "phonon-limited electrical resistivity", "method": {"name": "An attempt at harmonic phonons and their coupling to the electrons by linear response in r²SCAN, without spin–orbit coupling, and then at the Boltzmann equation, whose result our own script scales to the converged plasma energy", "program": "dft", "known_error": "In our tests it gave 0.35 to 1.6 times the measured resistivities of 37 compounds, and typically 0.85 times."}, "notes": ["The DFT code relaxed the crystal again in r²SCAN, where its volume is the same. Linear response gave its harmonic phonons and their coupling to the electrons, on a mesh that stands for a supercell 12 Å wide. The electrons' smearing of 0.4 eV, with which the phonons were calculated, can hide a weak charge-density wave. For the sums over the Fermi surface, the phonons and their coupling were interpolated onto a much denser mesh."], "caution": "Some of these results are doubtful; see the notes after them.", "values": {"resistivity_300K_microohm_cm": null}, "structure": {"cell": {"a": 9.244, "c": 5.775}, "sites": [["Sc", "2a", 0, 0, 0], ["Sc", "8h", 0.2337, 0.408, 0], ["Si", "2b", 0, 0, 0.5], ["Te", "8h", 0.0932, 0.6948, 0]], "relaxed_in": "r²SCAN", "starting_structure": "a calculated one from the Alexandria database"}, "ground_state": {"method": "r²SCAN", "program": "dft", "energy_above_hull_meV_per_atom": 23, "magnetic_order": "ferromagnetic", "kind_of_order_is_decided_in_this_method": false}, "notes_on_the_results": {"notes": ["No value is given. The ground state has moments, which a run in PBEsol didn't keep, and this calculation is of the crystal without them.", "The run's numbers follow all the same. They may be far off.", "By the Boltzmann equation, phonons give a perfect crystal 48.0 μΩ cm at 300 K, as the inverse of its mean conductivity. It is 63.8 in the plane of a and b, and 32.1 along c.", "Carriers, in r²SCAN: a plasma energy of 3.05 eV, 0.76 states per eV per atom at the Fermi level, and a root mean square speed of 0.34 × 10⁶ m/s. The plasma energy is a root mean square over directions. It is 2.51 in the plane of a and b, and 3.92 along c. The density of states is averaged over much less than 0.1 eV, and a mean over that range differs from it.", "Scattering: λ = 0.33, and λ_tr = 0.42 with each collision counted by how much it turns the current. Half of λ_tr comes from phonons under 13.3 meV. The lifetime, by Drude's formula, is 10.9 fs.", "In μΩ cm, the resistivity is 1207 λ_tr over the square of the plasma energy in eV, times 0.95 for how fully 300 K excites the phonons, and times 0.93 for the rest: the current favours the states that scatter least, and the bands change within kT of the Fermi level. With only the temperature and the phonons' excitation changed, as in Ziman's formula, it rises by 0.363% per K at 300 K, and falls to 7.78 μΩ cm at 77 K, where that formula errs high. Half of the resistivity at 77 K comes from phonons under 11.2 meV.", "The mean free path, weighted by the current, is 4.48 nm. A square wire 8 nm wide along c, the best of three directions at right angles, would have 42.2 μΩ cm, if its walls scatter every electron diffusely. Wires in other directions may differ: in our two tests on cubic metals, they gave up to 7% more in NiAl, and about twice as much in ReO₃.", "By Drude's formula, the resistivity is scaled from the plasma energy on the Fermi surface's mesh to the converged one. The mean free path isn't scaled, and its change with the mesh isn't given. With an eighth of the points on the mesh for the Fermi surface, the resistivity comes out 1% lower, and changes by up to 3% along single directions, and the wire's differs by 2%. The full mesh's density of states is within 3% of the converged one. The phonons' own mesh wasn't refined.", "The Fermi level lies on a narrow peak, where the density of states is 39% above its mean over about 0.2 eV either way. The smeared phonons don't feel that peak, and scattering would wash it out, so λ may be too high. Spin fluctuations are left out, and if they are strong here they would add to the resistivity.", "The remaining notes are on the crystal's structure and ground state.", "The magnetic order is undecided, since the lowest states are too close to rank with confidence. DFT often gives a metal weak moments that the real one lacks, so this one's may not be real."]}, "run_times": {"this_property": ["r²SCAN single point, 2 runs (10 atoms): 7 s (45 k-points) and 23 s (360 k-points) on 4 vCPUs (Intel Xeon).", "r²SCAN relaxation (10 atoms, 160 k-points, 2 steps): 9 s on 16 vCPUs (Intel Xeon).", "r²SCAN DFPT electron–phonon coupling with its ground state, Boltzmann resistivity and Eliashberg equations (10 atoms, 6×6×6 k-mesh, 2×2×2 q-mesh, 14×14×14 fine k- and q-mesh): 15 min on 60 vCPUs (AMD EPYC).", "Together these used 15 vCPU-hours."]}}